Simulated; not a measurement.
{"formula": "Al2GeO5", "space_group": "Pnnm", "property": "Seebeck coefficient against doping and temperature", "of": {"carriers": "holes"}, "method": {"name": "Boltzmann equation at a constant relaxation time, on HSE06's bands with spin–orbit coupling, as our own script fitted them to its levels and r²SCAN's", "program": "The DFT code and BoltzTraP2 26.3.1", "known_error": "In our only tests with gaps over 1 eV in r²SCAN, on three oxides and TiCoSb, whose gaps reach 2.2 eV, it fell short of all 14 measured coefficients, typically by a third. Our checks add no k-points between the lines that a note describes, so a value can occasionally be off by several times what they show, above all where many bands cross near an edge, as in a supercell."}, "notes": ["Each mass is that of one parabolic band with as many holes and the same conductivity or Seebeck coefficient.", "The values without an axis are for grains of all orientations side by side.", "While one sign of carrier conducts, the coefficient depends on how the relaxation time changes with energy, and not on its length. The second set of values has scattering in proportion to the density of states, which in doped crystals missed measurements by more, nearly always falling short, and sometimes had the wrong sign.", "The highest power factor is sought among the dopings of 10¹⁷ to 10²¹ per cm³ that give the coefficient the carriers' own sign, and leave the Fermi level within 0.5 eV of the gap.", "Doping only moves the Fermi level in the static crystal's bands, which is crude at 10²¹ per cm³. Phonon drag and polarons are left out, and whether the crystal can be so doped or so heated isn't calculated.", "The remaining notes are on the crystal's structure and ground state.", "The gap in r²SCAN is typically 20 to 30% too narrow, by our tests."], "caution": "The crystal's structure or ground state is in some doubt; see the notes after the results.", "structure": {"cell": {"a": 7.933, "b": 8.049, "c": 5.664}, "sites": [["Al", "4e", 0, 0, 0.2431], ["Al", "4g", 0.1287, 0.3621, 0], ["Ge", "4g", 0.2461, 0.7531, 0], ["O", "4g", 0.0717, 0.1387, 0], ["O", "4g", 0.0973, 0.5969, 0], ["O", "4g", 0.4328, 0.6359, 0], ["O", "8h", 0.2281, 0.8775, 0.2511]], "relaxed_in": "r²SCAN", "starting_structure": "a calculated one from the Alexandria database"}, "values": {"net_doping_per_cm3": [1e+18, 1e+19, 1e+20, 1e+21], "seebeck_coefficient_microvolt_per_K": {"300 K": [659, 462, 268, 104], "600 K": [748, 549, 352, 164], "900 K": [788, 590, 392, 196]}, "seebeck_coefficient_with_scattering_by_density_of_states_microvolt_per_K": {"300 K": [605, 407, null, 56], "600 K": [692, 494, 297, 116], "900 K": [741, 543, 345, 154]}, "seebeck_coefficient_by_axis_microvolt_per_K": {"a": {"300 K": [648, 450, 255, 87], "600 K": [725, 527, 330, 140], "900 K": [766, 567, 369, 174]}, "b": {"300 K": [null, null, null, 113], "600 K": [757, 559, 362, 173], "900 K": [795, 597, 399, 202]}, "c": {"300 K": [null, null, null, null], "600 K": [null, null, null, null], "900 K": [null, null, null, null]}}, "conductivity_over_relaxation_time_1e18_per_ohm_m_s": {"300 K": [null, null, null, 8.0], "600 K": [null, null, null, 6.8], "900 K": [null, null, null, 5.6]}, "conductivity_over_relaxation_time_by_axis_1e18_per_ohm_m_s": {"a": {"300 K": [0.0099, 0.099, 0.96, 7.7], "600 K": [0.0072, 0.072, 0.7, 5.9], "900 K": [0.0053, 0.053, 0.52, 4.5]}, "b": {"300 K": [null, null, null, 14], "600 K": [0.013, 0.13, 1.3, 12], "900 K": [0.011, 0.11, 1.1, 10]}, "c": {"300 K": [null, null, null, null], "600 K": [null, null, null, null], "900 K": [null, null, null, null]}}, "fermi_level_below_the_valence_band_top_eV": {"300 K": [-0.13, -0.07, -0.01, 0.09], "600 K": [-0.33, -0.21, -0.09, 0.05], "900 K": [-0.55, -0.37, -0.19, 0.01]}, "conductivity_mass_in_electron_masses": {"300 K": [null, null, null, 3.5], "600 K": [null, null, null, 4.1], "900 K": [null, null, null, 5.0]}, "seebeck_mass_in_electron_masses": {"300 K": [3.6, 3.6, 3.6, 3.8], "600 K": [3.6, 3.6, 3.6, 3.5], "900 K": [3.3, 3.3, 3.2, 3.1]}, "highest_power_factor_over_relaxation_time_1e10_W_per_m_K2_s": {"300 K": null, "600 K": null, "900 K": null}, "doping_at_that_power_factor_per_cm3": {"300 K": null, "600 K": null, "900 K": null}, "seebeck_coefficient_at_that_power_factor_microvolt_per_K": {"300 K": null, "600 K": null, "900 K": null}, "gap_of_these_bands_eV": 5.7}, "ground_state": {"method": "r²SCAN", "program": "dft", "energy_above_hull_meV_per_atom": 22, "magnetic_order": "none"}, "notes_on_the_results": {"notes": ["The bands are r²SCAN's, corrected by a fit to HSE06's own levels at 36 k-points. Near the edges the fit misses a point that is left out of it by about 3 meV, on average.", "The bands have a gap of 5.70 eV, against a gap of 4.52 eV in r²SCAN with spin–orbit coupling.", "Within 0.3 eV of their top, the valence bands have maxima at Γ (one valley) and at the zone-boundary point k = (0.5, 0, 0.5) (one valley, 0.14 eV lower). Here k is in the reciprocal axes of the conventional cell. Valleys with a barrier of under 15 meV between them count as one. Where two bands cross, the interpolation can make the crossing look like a valley.", "The sums count the calculated bands' states within 1.2 eV of the band edges, with BoltzTraP2's limit on the Fermi function's argument (fd._FD_XMAX) set to 60. For the second set, our script finds the mean squared velocity at each energy in bins of 0.005 meV, on up to eight randomly shifted k-meshes.", "BoltzTraP2 interpolated the bands from 386 k-points that symmetry leaves distinct, and misses further points near the edges by about 1 meV. The crystal's lattice planes lie up to 8.0 Å apart, so each k-point near a band edge was put on a line of 12 across the zone, at right angles to those planes. As a check, the sums were repeated with lines of half as many, and with a Fourier series that is smoother from one line to the next, each time with other random shifts. That changes the given tables of Seebeck coefficients and conductivities by 5% or less, with a coefficient's size taken as at least 86 μV/K and at most 500. Any that it changes by over 5%, or doesn't give, is null, as is an axis's coefficient wherever its conductivity is. So is any mass or power factor that rests on one, or itself changes by over 10%, or whose best doping isn't settled.", "The remaining notes are on the crystal's structure and ground state.", "The crystal lies 22 meV per atom above another structure of this formula, one built by analogy with a form of Al₂SiO₅, in space group P-1."]}, "run_times": {"this_property": ["r²SCAN+SOC single point with band energies, 9 runs (32 atoms, 24 k-points): from 18 s (bands at 6 k-points) to 13 min (bands at 70 k-points) on 16 vCPUs, summing to 25 min.", "Gaussian-process model of a hybrid's correction to the bands, 3 runs: 1 to 2 s each on 4 vCPUs (AMD EPYC), summing to 4 s.", "HSE06+SOC single point with band energies, 4 runs (32 atoms, 12 k-points, light settings): from 94 s (bands at 6 k-points) to 2.1 min (bands at 9 k-points) on 32 vCPUs (AMD EPYC), summing to 7.1 min.", "BoltzTraP2, band interpolation and Boltzmann transport, 3 runs (32 atoms, 16 bands): from 14 s to 18 s (both of those: 386 irreducible k-points) on 4 vCPUs (AMD EPYC), summing to 47 s.", "BoltzTraP2, band interpolation and search for valleys (32 atoms, 16 bands, 112 irreducible k-points): 3 s on 4 vCPUs (AMD EPYC).", "Together these used 11 vCPU-hours."]}}